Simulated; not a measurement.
{"formula": "Ag9In2Ga", "space_group": "P4/mmm", "property": "orbital make-up of the electronic states", "method": {"name": "r²SCAN, with Löwdin's projections of the states", "program": "our DFT code", "known_error": "In our tests on 61 crystals, our DFT code and VASP agreed within 0.05 eV on a centre and 1 point on a share nine times in ten, but another choice of orbitals often changes a share by 10 to 60% of itself, and typically moves a centre by 0.1 eV, or by 0.3 for an early metal's d and 0.7 for a metal's p."}, "notes": ["Our DFT code projects the states on free atoms' orbitals, made orthogonal by Löwdin's method, and our own script averages over energy, so counts and shares are approximate.", "A shell's centre is the mean energy of the middle 80% of its filled states, over all its element's atoms, and its marks are the means around their 10% and 90% points. Its count includes its share of the bonds, so a formally empty shell has one too.", "Energies are from the Fermi level, and states are counted down to −12 eV, or −17 for In 5s, In 5p, Ga 4s and Ga 4p. A shell may have gaps between its marks, so its centre is a mean and needn't be a level. Weight in a distant band can pull a mark far out, and the centre too.", "Densities of states are of both spins, and are converged to about 5%, except beside narrow peaks and in dips. Those at the Fermi level are averaged over about 0.1 eV, so beside a steep edge they take in its tail.", "The rest of the states lies in shells that aren't named, such as most elements' outer s, or in no orbital, as between the atoms. Most metals' empty p shells aren't projected on, so their neighbours' counts and shares take in part of that weight.", "These states are calculated without spin–orbit coupling, which would split In 5p."], "structure": {"cell": {"a": 4.136, "c": 12.545}, "sites": [["Ag", "1a", 0, 0, 0], ["Ag", "2e", 0, 0.5, 0.5], ["Ag", "2g", 0, 0, 0.3292], ["Ag", "4i", 0, 0.5, 0.1594], ["In", "2h", 0.5, 0.5, 0.3302], ["Ga", "1c", 0.5, 0.5, 0]], "relaxed_in": "r²SCAN", "starting_structure": "a calculated one from the Alexandria database"}, "values": {"filled_shells": {"Ag 4d": {"electrons_per_atom": 9.8, "centre_eV": -5.12, "lower_mark_eV": -6.3, "upper_mark_eV": -3.9}, "In 5s": {"electrons_per_atom": 1.4, "centre_eV": -6.0, "lower_mark_eV": -8.4, "upper_mark_eV": -1.4}, "In 5p": {"electrons_per_atom": 2.5, "centre_eV": -3.4, "lower_mark_eV": -6.6, "upper_mark_eV": -0.5}, "Ga 4s": {"electrons_per_atom": 1.5, "centre_eV": -6.36, "lower_mark_eV": -8.7, "upper_mark_eV": -1.5}, "Ga 4p": {"electrons_per_atom": 2.5, "centre_eV": -3.31, "lower_mark_eV": -6.5, "upper_mark_eV": -0.4}}, "states_at_the_fermi_level_per_eV_per_atom": 0.32, "mean_states_per_eV_per_atom_in_ranges_from_the_fermi_level": {"−1.5 to 0 eV": 0.3, "−0.3 to 0 eV": 0.29, "0 to 0.3 eV": 0.3, "0 to 1.5 eV": 0.28}, "shares_at_the_fermi_level_percent": {"In 5p": 31, "Ga 4p": 18, "Ag 4d": 13, "In 5s": 7, "Ga 4s": 3, "the rest": 29}, "states_at_the_fermi_level_per_eV_per_atom_of_its_element": {"Ag 4d": 0.053, "In 5s": 0.13, "In 5p": 0.59, "Ga 4s": 0.11, "Ga 4p": 0.69}}, "ground_state": {"method": "r²SCAN", "program": "our DFT code", "energy_above_hull_meV_per_atom": 22, "magnetic_order": "none"}, "notes_on_the_results": {"notes": ["Within 1.5 eV of the Fermi level the density of states, per eV and atom and averaged over about 0.1 eV, is highest (0.34) at −0.90 eV. Within 1.5 eV of the Fermi level it is lowest (0.25) at the upper end of that range."]}, "run_times": {"this_property": ["Our DFT code, r²SCAN single point with density of states (12 atoms, 243 k-points, 1,536-point k-mesh for the density of states): 22 s on 16 vCPUs (AMD EPYC)."]}}